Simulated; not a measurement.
{"formula": "Sc9HfZr2", "space_group": "P4/mmm", "property": "relaxed structure and formation energy", "method": {"name": "r²SCAN", "program": "dft", "known_error": "On alloys and other crystals with few anions or none in our tests, it missed measured formation enthalpies by 0.05 eV per atom and volumes by 1.5% on average. Its competing phases and elements may have used any of our builds. Put on one zero, their energies agreed within 0.13 meV per atom in nine of ten, but about one magnetic run in fifty ended in another state."}, "notes": ["A learned potential took the relaxation's first steps, and DFT finished it. No distortion of lower symmetry was looked for, except any that an order of spins or orbitals brings, so the crystal may be unstable against one.", "The values with spin–orbit coupling rest on a further run, with no atom moved and the spins started along c. All the others leave it out.", "The hull is built from a list of measured and predicted phases of these elements, in the same method. Most of those were relaxed by a learned potential and then loosely by DFT, which in a few left the potential's cell as it was.", "In our tests the cohesive energies of 22 transition metals missed by 0.4 eV per atom on average, and a compound carries its elements' errors in proportion.", "The states at the Fermi level are averaged over about 0.1 eV.", "A label such as Sc1 counts that element's sites, in the structure's order.", "The formation energy is relative to hcp Sc (ferromagnetic in r²SCAN, unlike the real metal; the moments lower that metal by about 40 meV per Sc atom), hcp Hf and ω-Zr (lower in r²SCAN than its usual form).", "Our list of phases has no other structure of this formula, so none was compared.", "r²SCAN can give a metal moments that are too large, or that the real one lacks, and can choose the wrong order."], "values": {"formation_energy_eV_per_atom": 0.094, "energy_above_hull_meV_per_atom": 102, "cohesive_energy_eV_per_atom": 4.41, "band_gap_eV": 0.0, "states_at_fermi_level_per_eV_per_atom": 1.18, "unenhanced_sommerfeld_coefficient_mJ_per_K2_per_mol_of_atoms": 2.78, "density_g_per_cm3": 4.39, "volume_Å3_per_atom": 24.12, "magnetic_order": "antiferromagnetic", "kind_of_order_is_decided_in_this_method": true, "net_moment_μB_per_formula_unit": 0.0, "formation_energy_with_spin_orbit_eV_per_atom": 0.093, "band_gap_with_spin_orbit_eV": 0.0, "states_at_fermi_level_with_spin_orbit_per_eV_per_atom": 1.19, "dimensions_of_bonding": 3, "is_polar": false, "nearest_neighbours_Å": {"Sc–Sc": 3.23, "Sc–Zr": 3.23, "Sc–Hf": 3.25}, "neighbours": {"Sc1": "8 Sc at 3.25 Å and 4 Hf at 3.26 Å [cuboctahedron]", "Sc2": "8 Sc (4 at 3.23 and 4 at 3.26 Å) and 4 Zr at 3.23 Å [cuboctahedron]", "Sc3": "8 Sc (4 at 3.23 and 4 at 3.24 Å) and 4 Zr at 3.26 Å [cuboctahedron]", "Sc4": "2 Zr at 3.23 Å, 8 Sc (2 at 3.24, 2 at 3.25 and 4 at 3.26 Å) and 2 Hf at 3.25 Å [cuboctahedron]", "Hf": "12 Sc (8 at 3.25 and 4 at 3.26 Å) [cuboctahedron]", "Zr": "12 Sc (8 at 3.23 and 4 at 3.26 Å) [cuboctahedron]"}, "lowest_mixture_of_other_formulas": [{"formula": "Sc", "share_of_atoms": 0.75}, {"formula": "HfZr2", "space_group": "P6/mmm", "share_of_atoms": 0.25, "formation_energy_eV_per_atom": -0.03, "structure_is_from": "OQMD"}], "energy_above_that_mixture_meV_per_atom": 102}, "structure": {"cell": {"a": 4.605, "c": 13.651}, "sites": [["Sc", "1a", 0, 0, 0], ["Sc", "2e", 0, 0.5, 0.5], ["Sc", "2g", 0, 0, 0.3345], ["Sc", "4i", 0, 0.5, 0.1677], ["Hf", "1c", 0.5, 0.5, 0], ["Zr", "2h", 0.5, 0.5, 0.3336]], "relaxed_in": "r²SCAN", "before_relaxation": {"source": "a calculated one from the Alexandria database", "space_group": "P4/mmm", "cell": {"a": 4.555, "c": 13.681}, "sites": [["Sc", "1a", 0, 0, 0], ["Sc", "2e", 0, 0.5, 0.5], ["Sc", "2g", 0, 0, 0.333], ["Sc", "4i", 0, 0.5, 0.1656], ["Hf", "1c", 0.5, 0.5, 0], ["Zr", "2h", 0.5, 0.5, 0.3335]]}}, "run_times": {"relaxation_and_ground_state": ["The learned potential PET-MAD, first guess at the structure, which DFT may not use (12 atoms): 9 s on 4 vCPUs (Intel Xeon).", "r²SCAN single point, 4 runs (12 atoms): from 12 s (128 k-points, light settings) to 75 s (128 k-points, spin-polarised, light settings) on 4 vCPUs (Intel Xeon), summing to 3.5 min.", "r²SCAN single point, 5 runs (spin-polarised): from 25 s (12 atoms, 324 k-points) to 3.5 min (24 atoms, 64 k-points, light settings) on 16 vCPUs, summing to 6.8 min.", "r²SCAN relaxation, 2 runs (spin-polarised): 50 s (12 atoms, 128 k-points, 5 steps) and 62 s (24 atoms, 64 k-points, 4 steps) on 16 vCPUs.", "r²SCAN single point (24 atoms, 64 k-points, spin-polarised, light settings): 4.7 min on 16 vCPUs (Intel Xeon).", "r²SCAN single point with band energies (24 atoms, 162 k-points, bands at 62 k-points, spin-polarised): 88 s on 16 vCPUs (AMD EPYC).", "r²SCAN single point with density of states (24 atoms, 50 k-points, 400-point k-mesh for the density of states, spin-polarised): 68 s on 16 vCPUs (AMD EPYC).", "r²SCAN+SOC single point with density of states (24 atoms, 50 k-points, 400-point k-mesh for the density of states): 5.9 min on 16 vCPUs (AMD EPYC).", "Together these used 6.1 vCPU-hours."]}}